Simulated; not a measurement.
{"formula": "Sc4Ru5In", "space_group": "P4/mmm", "property": "Mössbauer parameters", "of": {"nucleus": "99Ru"}, "method": {"name": "r²SCAN", "program": "dft", "known_error": "In our tests its isomer shifts missed 11 measured ones by 0.06 mm/s on average, of a range of 1.9."}, "notes": ["The parameters are for atoms at rest. Velocities are for the γ ray of 89.4 keV. The coupling is eQVzz, for the excited level's tabulated quadrupole moment Q of +231 mb (Stone, IAEA, INDC(NDS)-0833, 2021). A site's number counts its element's sites in the structure's order.", "The isomer shift is against Ru metal, from the density at the nucleus by a straight line that is fitted to the measured shifts of 11 sites. Four of those are complex ions, which we calculated in salts of our own choice. We haven't compared this nucleus's calculated couplings with measured ones.", "Spin–orbit coupling is left out, which can move the gradients at and beside In. In our tests it moved some heavy elements' by next to nothing, and Bi's in Bi₂Se₃ by over half."], "values": {"sites": {"Ru1": {"isomer_shift_mm_per_s": -0.12, "quadrupole_coupling_mm_per_s": -0.06, "Vzz_1e21_V_per_m2": -0.8, "asymmetry": 0, "Vzz_axis": "along c"}, "Ru2": {"isomer_shift_mm_per_s": -0.13, "quadrupole_coupling_mm_per_s": -0.08, "Vzz_1e21_V_per_m2": -1.09, "asymmetry": 0, "Vzz_axis": "along c"}, "Ru3": {"isomer_shift_mm_per_s": -0.47, "quadrupole_coupling_mm_per_s": 0.14, "Vzz_1e21_V_per_m2": 1.75, "asymmetry": 0, "Vzz_axis": "along c"}}, "mean_isomer_shift_mm_per_s": -0.26}, "structure": {"cell": {"a": 3.206, "c": 15.887}, "sites": [["Sc", "2g", 0, 0, 0.1002], ["Sc", "2g", 0, 0, 0.3011], ["Ru", "1c", 0.5, 0.5, 0], ["Ru", "2h", 0.5, 0.5, 0.2002], ["Ru", "2h", 0.5, 0.5, 0.3995], ["In", "1b", 0, 0, 0.5]], "relaxed_in": "r²SCAN", "starting_structure": "a calculated one from the Alexandria database"}, "ground_state": {"method": "r²SCAN", "program": "dft", "energy_above_hull_meV_per_atom": 56, "magnetic_order": "none"}, "notes_on_the_results": {"notes": ["At Ru1, a coarser mesh of k-points changes the quadrupole coupling by 0.01 mm/s.", "At Ru2, a coarser mesh of k-points changes the quadrupole coupling by 0.01 mm/s.", "By Löwdin's projections, Ru1's d orbitals hold 7.62 electrons, and dxy + dx²−y² − (dxz + dyz)/2 − dz² is +0.01, with z along the axis of Vzz; Ru2's d orbitals hold 7.62 electrons, and dxy + dx²−y² − (dxz + dyz)/2 − dz² is +0.02, with z along the axis of Vzz; Ru3's d orbitals hold 7.60 electrons, and dxy + dx²−y² − (dxz + dyz)/2 − dz² is −0.04, with z along the axis of Vzz. These counts move charge from anions to cations, so they compare only between sites with like neighbours, and to about 0.03 electron. A positive imbalance makes Vzz more positive, but uneven p orbitals, which aren't counted, often outweigh it."]}, "run_times": {"this_property": ["r²SCAN single point with electric field gradients (10 atoms, 2,592 k-points): 15 s on 16 vCPUs (AMD EPYC).", "r²SCAN single point with electric field gradients (10 atoms, 1,176 k-points): 22 s on 4 vCPUs (AMD EPYC).", "r²SCAN single point (10 atoms, 512 k-points): 26 s on 4 vCPUs (AMD EPYC).", "Together these used 7.2 vCPU-minutes."]}}